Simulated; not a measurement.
{"defect": "interstitial H", "place": "5.6 Å into the amorphous SiO₂ from interface 2, Ge(001) under SiO₂", "stack": "SiO₂ on Ge(001)", "series": ["interstitial H in a stack of SiO₂ on Ge(001), by its depth at interface 2, Ge(001) under SiO₂"], "model": "The clean cell has 201 atoms and is 11.4 × 11.4 Å in the plane. It repeats 17 Å of Ge and 12 Å of amorphous SiO₂, with no vacuum. In the plane the Ge has r²SCAN's lattice constant (a = 5.677 Å). The film is one small, fully bonded network of about 2.2 g/cm³, which stands in for the glass. The channel's atoms with one, two and three bonds to O number 2, 5 and 0 at interface 1, and 2, 6 and 0 at interface 2. The cell is one of 48 networks that were annealed by switching bonds under a model of springs, with four H atoms on chosen sorts of site. The learned potential PET-MAD relaxed the lowest, and r²SCAN chose among eight for a low energy, a clean gap, a small field in the channel and a usual density. The cell was aged until 47 anneals and pushes with PET-MAD proposed nothing that r²SCAN put 0.01 eV lower. r²SCAN then relaxed its atoms and its period. A real interface has many local structures, and this is only one.", "method": "Plane-wave PAW DFT in our DFT code, with waves that fade out about a cutoff of 510 eV and end at 561, the one k-point (¼, ¼, ¼) and 0.01 eV of Gaussian smearing. The meta-GGA r²SCAN and the screened hybrid HSE06 each relaxed all the atoms, at a fixed lattice. The learned potential PET-MAD, which knows no charge, relaxed 74 starts near this site and proposed 28 forms. Rough neutral single points, and then the relaxed states' orbitals, suggested which charges could be stable with the Fermi level between about -1.6 and 2.5 eV on HSE06's scale below. No charge past ±4 was tried, nor past ±2 in a cell that differs from the clean one only by an O atom or an added H. r²SCAN relaxed the likeliest forms, and some that were built by rule, with the charge +1, 0 or −1. In each charge that it held, it also relaxed any new form among the lowest two that another learned potential found from those forms and 32 or more distortions. That search had two rounds, whose starts and forms are counted together, repeats included. The second had more and other distortions, and handed up to twice as many forms to r²SCAN. HSE06 relaxed the lowest of them and further starts, with the charge +1, 0 or −1. Each charge's lowest state was then solved again, in every functional, with a free spin and a search for lower electronic states. A charge counts only if it stays at the defect. Its periodic images are removed by this study's own solution of Komsa and Pasquarello's model, with a Gaussian charge and a fitted dipole between layers of calculated permittivity, lined up at the far atoms. As a check, HSE06 relaxed each state again in a cell of twice the area, without that search. A layer's band edges are calculated apart, in the same functional on a k-mesh, and lined up by the potential at its inner atoms. They are the bulk material's, and lack a thin layer's confinement, though a monolayer's are those of the lone sheet. A crystal's have r²SCAN's shift from spin–orbit coupling, which nothing else has, and a glass's lie in the tails of its bands. No energy has vibrations or temperature.", "known_errors": "Against 10 measured levels of dangling bonds at Si and SiC under SiO₂, HSE06 was 0.58 eV off on average (28% of the gap). That failed our check, as it did no better between like cases than predicting no change. On Si its +1/0 levels were on average 0.31 eV too low (28%), and its 0/−1 levels 0.13 eV too high (12%). On SiC those of a C adatom over a second-layer C, which may not be the measured centre, were 2.01 eV too high (62%). Against 46 measured levels of main-group defects in bulk crystals, placed in the middle of such stacks' channels, HSE06 gave a value for 43, and was 0.13 eV off on average (7% of the gap). That missed our marks, but beat predicting no change between like cases. Against 24 measured levels of transition metals placed likewise, HSE06 was 0.18 eV off on average (13% of the gap). That passed our check. Against 9 measured levels in insulators, which are less surely assigned, HSE06 gave a value for 7, and was 0.54 eV off on average (8% of the insulator's calculated gap), mostly too low. That missed our marks, but beat predicting no change between like cases. Against 36 measured valence offsets at insulators, HSE06 was 0.73 eV off on average (36% of their size), mostly too low. That missed our marks, but beat predicting no change between like cases. HSE06's isotropic hyperfine couplings were a median of 22% from 9 measured ones. That missed our marks, but beat predicting no change between like cases. A 4×4 k-mesh moved r²SCAN's formation energies of seven defects by up to 0.03 eV (about 1%) in a stack on Si that is 12 Å wide, and a Si vacancy's by 0.18 eV (about 5%) in one of 11 Å. The search for forms had one round unless the method says two, and it can miss a lower one, above all in a glass. After one round, a harder search put some charge over 0.1 eV lower in r²SCAN in 18 of 70 random defects, by 0.55 eV on average (19% of those formation energies) and up to 1.3. After two, a third round did so in 8 of 50 others, by 0.47 eV on average (23% of those formation energies) and up to 1.0. A state with fewer than two unpaired electrons had our DFT code's light search for lower electronic states, and its standard one lowered none of 180 such states. In 139 defects, VASP's r²SCAN levels on the same structures differed by 0.02 eV on average (0.8% of the first layer's HSE06 gap).", "notes": ["The defect may have further levels in its own layer's wider gap, since a charge whose orbital lies in the bands of Ge can't be kept on it here.", "In charge +1 it lies 3.0 Å into the amorphous SiO₂ from interface 2, Ge(001) under SiO₂.", "At a level outside the gap of Ge, one of the two charges would in time give its carrier to those bands. It stays at the defect here, since this thin cell's gap is wider or its own atoms hold it."], "conventions": "Edges, levels and orbitals count from each functional's own valence edge of Ge, where that layer comes nearest to the defect. A formation energy has the Fermi level there, and exchanges atoms with H₂ molecules. Atoms keep their numbers in the clean stack. The near atoms' places count from the defect's centre, with z across the layers. Each is at its periodic image nearest that, so a bond may cross the cell's edge. An IAO charge is an atom's charge in our DFT code's intrinsic atomic orbitals. A distortion includes any shift of whole layers against each other, which so small a cell can exaggerate.", "band_edges_eV": {"HSE06": {"Ge": {"valence": 0.0, "conduction": 0.67}, "amorphous SiO₂": {"valence": -3.6, "conduction": 3.87}}, "HISS": {"Ge": {"valence": 0.0, "conduction": 0.93}, "amorphous SiO₂": {"valence": -4.12, "conduction": 4.42}}, "TASK": {"Ge": {"valence": 0.0, "conduction": 0.73}, "amorphous SiO₂": {"valence": -3.24, "conduction": 5.25}}, "r²SCAN": {"Ge": {"valence": 0.0, "conduction": 0.26}, "amorphous SiO₂": {"valence": -2.93, "conduction": 3.44}}, "G₀W₀ from HSE06, in the bulk crystal, on HSE06's scale, with no like correction to the defect's levels": {"known_error": "G₀W₀'s edges aren't shown to be better than the hybrids'.", "Ge": {"valence": -0.51, "conduction": 0.27}}}, "lowest held charges as the Fermi level rises through the gap of Ge": {"HSE06": ["+1"], "HISS": ["+1"], "TASK": ["+1", "−1"], "r²SCAN": ["+1"]}, "charge_transition_levels": [{"charges": "+1/0", "eV": {"HSE06": 2.09, "HISS": 2.19, "TASK": 1.87, "r²SCAN": 1.72}, "against Ge": {"over the conduction edge": ["HSE06", "HISS", "TASK", "r²SCAN"]}, "in_HSE06": {"both_charges_can_be_the_lowest": false, "note": "The two charges differ in their bonds, so the distortion and any relaxation energy include that rebonding, which may have a barrier.", "from the edges of Ge, eV": {"over_valence": 2.09, "under_conduction": -1.43}, "from the edges of amorphous SiO₂, eV": {"over_valence": 5.7, "under_conduction": 1.78}, "eV in a cell of twice the area": 2.06}}, {"charges": "+1/−1", "eV": {"HSE06": 1.04, "HISS": 1.24, "TASK": 0.7, "r²SCAN": 0.78}, "against Ge": {"over the conduction edge": ["HSE06", "HISS", "r²SCAN"], "in the gap": ["TASK"]}, "in_HSE06": {"both_charges_can_be_the_lowest": true, "mass_weighted_distortion_angstrom_root_u": 9.3, "note": "The two charges differ in their bonds, so the distortion and any relaxation energy include that rebonding, which may have a barrier.", "from the edges of Ge, eV": {"over_valence": 1.04, "under_conduction": -0.38}, "from the edges of amorphous SiO₂, eV": {"over_valence": 4.65, "under_conduction": 2.83}, "eV in a cell of twice the area": 1.05}}, {"charges": "0/−1", "eV": {"HSE06": 0.0, "HISS": 0.29, "TASK": -0.47, "r²SCAN": -0.16}, "against Ge": {"in the gap": ["HSE06", "HISS"], "under the valence edge": ["TASK", "r²SCAN"]}, "in_HSE06": {"both_charges_can_be_the_lowest": false, "mass_weighted_distortion_angstrom_root_u": 9.4, "note": "The two charges differ in their bonds, so the distortion and any relaxation energy include that rebonding, which may have a barrier.", "from the edges of Ge, eV": {"over_valence": 0.0, "under_conduction": 0.67}, "from the edges of amorphous SiO₂, eV": {"over_valence": 3.6, "under_conduction": 3.87}, "eV in a cell of twice the area": 0.04}}], "U = E(q+1) + E(q−1) − 2E(q), in eV, by q": {"0": {"HSE06": -2.1, "HISS": -1.91, "TASK": -2.34, "r²SCAN": -1.88}}, "charge_states": [{"charge": "+1", "formation_energy_eV": {"HSE06": 0.44, "HISS": 0.3, "r²SCAN": 0.7}, "in_HSE06": {"net_spin_moment_mu_B": 0, "atoms": [{"atom": "H202", "bonds_angstrom": {"O156": 1.006}, "iao_charge": 0.42}], "new_bonds_angstrom": {"O156–H202": 1.01}, "largest_move_of_a_host_atom_angstrom": {"within 5 Å": 0.35, "beyond": 0.36}, "included_correction_for_periodic_images_eV": 0.13, "near_atoms_angstrom": {"O161": [0.0, -2.31, 0.25], "O197": [0.95, 1.21, -1.8], "O168": [1.19, 1.76, 1.09], "O162": [-2.08, -0.92, 1.12], "O174": [-2.0, -0.65, -1.46], "O194": [-0.62, 2.81, -0.45], "Si105": [-2.91, -0.35, -0.17], "Si125": [-0.04, 2.76, 1.06], "Si123": [-1.36, -2.4, 1.08], "Si110": [-0.24, 2.27, -1.95], "Si117": [2.45, 0.63, -1.77], "H202": [-1.72, -0.29, 2.56], "O199": [2.42, -0.98, -1.89], "O138": [3.16, 0.98, -0.35], "O135": [-1.0, 2.19, 2.29], "Si130": [2.78, 1.52, 1.11], "O144": [-1.53, 1.57, -2.57], "O156": [-1.19, -0.18, 3.41]}}, "change of HSE06's formation energy in a cell of twice the area, eV": 0.03, "higher_forms_without_the_electronic_search": {"r²SCAN": [{"eV_higher": 0.08, "net_spin_moment_mu_B": 0, "new_bonds_angstrom": {"O186–H202": 0.99}}, {"eV_higher": 0.17, "net_spin_moment_mu_B": 0, "new_bonds_angstrom": {"O161–H202": 0.99}}, {"eV_higher": 0.24, "net_spin_moment_mu_B": 0, "new_bonds_angstrom": {"O161–H202": 1.01}}]}}, {"charge": "0", "formation_energy_eV": {"HSE06": 2.54, "HISS": 2.49, "r²SCAN": 2.43}, "in_HSE06": {"net_spin_moment_mu_B": 1, "atoms": [{"atom": "H202", "bonds_angstrom": {}, "iao_charge": 0.0}], "largest_move_of_a_host_atom_angstrom": {"within 5 Å": 0.21, "beyond": 0.12}, "hirshfeld_spins": {"H202": 0.72}, "hyperfine_couplings_MHz": [{"atom": "H202", "isotope": "H-1", "isotropic": 1466.5, "principal_values": [1463.6, 1466.9, 1469.1]}, {"atom": "O161", "isotope": "O-17", "isotropic": -27.3, "principal_values": [-33.4, -24.3, -24.2]}, {"atom": "O168", "isotope": "O-17", "isotropic": -22.4, "principal_values": [-30.6, -18.4, -18.3]}, {"atom": "O197", "isotope": "O-17", "isotropic": -13.9, "principal_values": [-21.4, -10.2, -10.1]}], "localised_orbitals": [{"eV": -2.25, "spin": "up", "filling": 1.0, "share_on_the_near_atoms": 0.84, "largest_shares": {"H202": 0.62}}], "included_correction_for_periodic_images_eV": 0.0, "near_atoms_angstrom": {"H202": [0.0, 0.0, 0.0], "O161": [-0.01, -2.35, 0.31], "O168": [1.23, 1.8, 1.08], "O197": [1.03, 1.34, -1.85], "O162": [-2.1, -0.94, 1.08], "O174": [-2.08, -0.74, -1.52], "O194": [-0.64, 2.8, -0.42], "Si125": [-0.07, 2.72, 1.1], "Si105": [-2.92, -0.39, -0.18], "Si123": [-1.38, -2.38, 1.15], "Si110": [-0.25, 2.3, -1.92], "Si117": [2.48, 0.67, -1.75], "O199": [2.35, -0.94, -1.84], "O135": [-1.0, 2.09, 2.29], "O144": [-1.48, 1.51, -2.55], "O138": [3.19, 1.01, -0.34], "Si130": [2.81, 1.54, 1.13]}}, "change of HSE06's formation energy in a cell of twice the area, eV": 0.0}, {"charge": "−1", "formation_energy_eV": {"HSE06": 2.53, "HISS": 2.78, "r²SCAN": 2.27}, "in_HSE06": {"net_spin_moment_mu_B": 0, "atoms": [{"atom": "H202", "bonds_angstrom": {"Si125": 1.464}, "iao_charge": -0.19}], "new_bonds_angstrom": {"Si125–H202": 1.46}, "largest_move_of_a_host_atom_angstrom": {"within 5 Å": 0.72, "beyond": 0.36}, "localised_orbitals": [{"eV": -1.27, "spin": "both", "filling": 1.0, "share_on_the_near_atoms": 0.61, "largest_shares": {"H202": 0.23, "O194": 0.17, "O135": 0.1, "Si125": 0.04}}], "included_correction_for_periodic_images_eV": 0.15, "near_atoms_angstrom": {"O168": [0.87, 1.61, 1.16], "O161": [-0.02, -2.33, 0.29], "O197": [0.88, 1.03, -2.11], "O162": [-2.08, -0.9, 1.11], "O174": [-2.05, -0.46, -1.44], "Si123": [-1.38, -2.35, 1.16], "Si105": [-2.94, -0.31, -0.1], "Si125": [-0.36, 2.75, 1.09], "Si117": [2.38, 0.55, -1.83], "O138": [2.91, 0.95, -0.36], "Si130": [2.46, 1.54, 1.08], "Si110": [-0.08, 2.35, -2.05], "O194": [-0.03, 3.05, -0.65], "O199": [2.42, -1.06, -1.95], "H202": [-1.78, 2.76, 0.74], "O144": [-1.52, 1.79, -2.55], "O135": [-0.91, 2.26, 2.73]}}, "change of HSE06's formation energy in a cell of twice the area, eV": 0.04, "higher_forms_without_the_electronic_search": {"r²SCAN": [{"eV_higher": 0.51, "net_spin_moment_mu_B": 0, "new_bonds_angstrom": {"Si130–H202": 1.5}}, {"eV_higher": 0.64, "net_spin_moment_mu_B": 0, "new_bonds_angstrom": {"Si107–H202": 1.49}}, {"eV_higher": 0.7, "net_spin_moment_mu_B": 0, "new_bonds_angstrom": {"Si105–H202": 1.52}}, {"eV_higher": 0.73, "net_spin_moment_mu_B": 0, "new_bonds_angstrom": {"Si117–H202": 1.49}}, {"eV_higher": 0.96, "net_spin_moment_mu_B": 0, "new_bonds_angstrom": {"Si119–H202": 1.49}}, {"eV_higher": 1.14, "net_spin_moment_mu_B": 0, "new_bonds_angstrom": {"Si122–H202": 1.67, "Si123–H202": 1.65}}, {"eV_higher": 1.38, "net_spin_moment_mu_B": 0, "new_bonds_angstrom": {"Si127–H202": 1.55}}]}}], "agreement_of_the_functionals": {"formation_energies_of_one_sign": "3 of 3"}, "run_times": ["r²SCAN relaxation in our DFT code, 28 runs (201 to 202 atoms): 65 to 1,631 s each on 16 vCPUs (AMD EPYC, Intel Xeon, Intel Xeon 6975P-C, Intel Xeon Platinum 8488C).", "search of the defect's forms with the learned potential PET-MAD, 2 runs (202 atoms): 422 to 547 s each on 16 vCPUs (AMD EPYC).", "r²SCAN single point with a search for lower states in our DFT code, 5 runs (201 to 202 atoms): 143 to 270 s each on 16 vCPUs (AMD EPYC, AMD EPYC 9755).", "r²SCAN rough single points on the proposed forms in our DFT code, 5 runs (202 atoms): 114 to 199 s each on 16 vCPUs (AMD EPYC, Intel Xeon, Intel Xeon 6975P-C).", "relaxations with a learned potential, and not DFT, 6 runs (202 atoms): 6 to 16 s each on one shared H100.", "HSE06 relaxation in our DFT code, 3 runs (201 to 202 atoms): 404 to 649 s each on 16 vCPUs (AMD EPYC).", "HSE06 single point with a search for lower states in our DFT code (201 atoms): 45 s on one H200.", "HSE06 relaxation in our DFT code (202 atoms): 431 s on 32 vCPUs (AMD EPYC).", "HSE06 single point with a search for lower states in our DFT code, 3 runs (202 atoms): 735 to 804 s each on 32 vCPUs (AMD EPYC).", "HISS single point with a search for lower states in our DFT code, 3 runs (202 atoms): 722 to 861 s each on 32 vCPUs (AMD EPYC).", "HISS single point with a search for lower states in our DFT code (201 atoms): 64 s on one H200.", "TASK single point with a search for lower states in our DFT code, 4 runs (201 to 202 atoms): 155 to 825 s each on 16 vCPUs (AMD EPYC, Intel Xeon).", "HSE06 relaxation in our DFT code (402 atoms): 1,641 s on 60 vCPUs (AMD EPYC).", "HSE06 relaxation in our DFT code, 3 runs (403 atoms): 44 to 80 s each on one H100."]}